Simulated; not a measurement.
{"series": "ZrO2 with 2 N on anion sites and 2 X on anion sites, in a cell of 32 formula units, stress-free", "what_changes": "the element X", "about": "These values are gathered from the members' own records, and the series may have further members that aren't given here. A pair of members is compared in the methods that have both. The methods disagree on it if two put it in opposite orders, each by more than any stated margin, and it's otherwise too close to tell if one is within that margin. Signs are counted likewise. A percentage is null where the mean size is within the margin. Agreement between methods doesn't show that they're right.", "quantities": [{"quantity": "the monoclinic (P2₁/c) phase's energy over the polar phase's, in meV per formula unit", "methods_and_checks": ["DFT, from structures that the learned potential PET-MAD proposed. Each semilocal functional has its own relaxations, and any other method is a single point on those of r²SCAN+rVV10. The nearest checks against measurements follow, for r²SCAN+rVV10. The tetragonal phase's energy over the monoclinic's at 0 K, against the heats of that change in hot HfO2 and ZrO2: 28% too high on 2 values (mark 30%); the change is 98% off. This missed our marks. Whether the dopants with which one lab found a high remanent polarisation (Y, La, Sr, Ba, Nd, Sm and Er) favour polar over monoclinic HfO2, at 6.25%, more than those with a low one (Al, Ga, In, Mg, Co and Ni): 42 of 42 pairs go the right way. This met our marks. The order within either group wasn't tested. Which way HfO2's phases move with more Y, Sr, Ba, Mg or Ce, against experiment: 5 of 6 go the right way. This met our marks. The wrong one is Mg's."], "members": [{"member": "F", "r²SCAN+rVV10": -40.8, "r²SCAN": -56.8, "PBEsol": -58.6, "LDA": -46.4, "HSE06": -70.2}, {"member": "Cl", "r²SCAN+rVV10": -45.0, "r²SCAN": -59.8, "PBEsol": -59.7, "LDA": -47.3, "HSE06": -70.2}, {"member": "H", "r²SCAN+rVV10": -45.6, "r²SCAN": -61.6, "PBEsol": -63.0, "LDA": -50.6, "HSE06": -74.6}], "agreement": {"margin": 2.0, "all methods": {"on_each_member's_sign": {"agree": 3, "disagree": 0}, "on_each_pair's_order": {"agree": 1, "disagree": 0, "too_close_to_tell": 2}}, "r²SCAN against r²SCAN+rVV10": {"on_each_member's_sign": {"agree": 3, "disagree": 0}, "on_each_pair's_order": {"agree": 2, "disagree": 0, "too_close_to_tell": 1}, "mean_difference": -15.6, "mean_absolute_difference_as_percent_of_the_mean_size": 35.6, "mean_absolute_difference_in_changes_between_members_as_percent_of_their_mean_size": 25.0}, "PBEsol against r²SCAN+rVV10": {"on_each_member's_sign": {"agree": 3, "disagree": 0}, "on_each_pair's_order": {"agree": 1, "disagree": 0, "too_close_to_tell": 2}, "mean_difference": -16.6, "mean_absolute_difference_as_percent_of_the_mean_size": 38.0, "mean_absolute_difference_in_changes_between_members_as_percent_of_their_mean_size": 64.6}, "LDA against r²SCAN+rVV10": {"on_each_member's_sign": {"agree": 3, "disagree": 0}, "on_each_pair's_order": {"agree": 1, "disagree": 0, "too_close_to_tell": 2}, "mean_difference": -4.3, "mean_absolute_difference_as_percent_of_the_mean_size": 9.8, "mean_absolute_difference_in_changes_between_members_as_percent_of_their_mean_size": 68.8}, "HSE06 against r²SCAN+rVV10": {"on_each_member's_sign": {"agree": 3, "disagree": 0}, "on_each_pair's_order": {"agree": 1, "disagree": 0, "too_close_to_tell": 2}, "mean_difference": -27.9, "mean_absolute_difference_as_percent_of_the_mean_size": 63.6, "mean_absolute_difference_in_changes_between_members_as_percent_of_their_mean_size": 87.5}}}, {"quantity": "the tetragonal (P4₂/nmc) phase's energy over the polar phase's, in meV per formula unit", "methods_and_checks": ["DFT, from structures that the learned potential PET-MAD proposed. Each semilocal functional has its own relaxations, and any other method is a single point on those of r²SCAN+rVV10. The nearest checks against measurements follow, for r²SCAN+rVV10. The tetragonal phase's energy over the monoclinic's at 0 K, against the heats of that change in hot HfO2 and ZrO2: 28% too high on 2 values (mark 30%); the change is 98% off. This missed our marks. Whether the dopants with which one lab found a high remanent polarisation (Y, La, Sr, Ba, Nd, Sm and Er) favour polar over monoclinic HfO2, at 6.25%, more than those with a low one (Al, Ga, In, Mg, Co and Ni): 42 of 42 pairs go the right way. This met our marks. The order within either group wasn't tested. Which way HfO2's phases move with more Y, Sr, Ba, Mg or Ce, against experiment: 5 of 6 go the right way. This met our marks. The wrong one is Mg's."], "members": [{"member": "F", "r²SCAN+rVV10": 32.9, "r²SCAN": 36.1, "PBEsol": 31.9, "LDA": 17.2, "HSE06": 37.7}, {"member": "Cl", "note": "Its own record lists a doubt. The cell that is listed as tetragonal is so only on average. It has distorted with the cell's own period, and only 59% of the Hf and Zr that could have eight bonds keep them. An undistorted tetragonal phase would lie higher.", "r²SCAN+rVV10": 29.0, "r²SCAN": 25.8, "PBEsol": 26.2, "LDA": 22.2, "HSE06": 25.2}, {"member": "H", "r²SCAN+rVV10": 19.0, "r²SCAN": 24.8, "PBEsol": 18.3, "LDA": 0.6, "HSE06": 26.3}], "agreement": {"margin": 2.0, "all methods": {"on_each_member's_sign": {"agree": 2, "disagree": 0, "too_close_to_tell": 1}, "on_each_pair's_order": {"agree": 1, "disagree": 1, "too_close_to_tell": 1}}, "r²SCAN against r²SCAN+rVV10": {"on_each_member's_sign": {"agree": 3, "disagree": 0}, "on_each_pair's_order": {"agree": 2, "disagree": 0, "too_close_to_tell": 1}, "mean_difference": 1.93, "mean_absolute_difference_as_percent_of_the_mean_size": 15.1, "mean_absolute_difference_in_changes_between_members_as_percent_of_their_mean_size": 64.7}, "PBEsol against r²SCAN+rVV10": {"on_each_member's_sign": {"agree": 3, "disagree": 0}, "on_each_pair's_order": {"agree": 3, "disagree": 0}, "mean_difference": -1.5, "mean_absolute_difference_as_percent_of_the_mean_size": 5.6, "mean_absolute_difference_in_changes_between_members_as_percent_of_their_mean_size": 15.1}, "LDA against r²SCAN+rVV10": {"on_each_member's_sign": {"agree": 2, "disagree": 0, "too_close_to_tell": 1}, "on_each_pair's_order": {"agree": 2, "disagree": 1}, "mean_difference": -13.6, "mean_absolute_difference_as_percent_of_the_mean_size": 50.6, "mean_absolute_difference_in_changes_between_members_as_percent_of_their_mean_size": 83.5}, "HSE06 against r²SCAN+rVV10": {"on_each_member's_sign": {"agree": 3, "disagree": 0}, "on_each_pair's_order": {"agree": 2, "disagree": 0, "too_close_to_tell": 1}, "mean_difference": 2.77, "mean_absolute_difference_as_percent_of_the_mean_size": 19.7, "mean_absolute_difference_in_changes_between_members_as_percent_of_their_mean_size": 79.9}}}, {"quantity": "the polar phase's gap, in eV", "methods_and_checks": ["DFT, from structures that the learned potential PET-MAD proposed. Each semilocal functional has its own relaxations, and any other method is a single point on those of r²SCAN+rVV10. The gap counts a defect's level. The nearest checks against measurements follow. The HSE06 gap, against a film of Hf0.5Zr0.5O2: 6% too high on 1 value (mark 10%). This met our marks."], "members": [{"member": "F", "r²SCAN+rVV10": 4.16, "r²SCAN": 4.18, "PBEsol": 3.67, "LDA": 3.67, "HSE06": 5.18}, {"member": "Cl", "r²SCAN+rVV10": 3.92, "r²SCAN": 3.94, "PBEsol": 3.44, "LDA": 3.42, "HSE06": 4.9}, {"member": "H", "r²SCAN+rVV10": 3.89, "r²SCAN": 3.9, "PBEsol": 3.4, "LDA": 3.38, "HSE06": 4.83}], "agreement": {"margin": 0.03, "all methods": {"on_each_member's_sign": {"agree": 3, "disagree": 0}, "on_each_pair's_order": {"agree": 2, "disagree": 0, "too_close_to_tell": 1}}, "r²SCAN against r²SCAN+rVV10": {"on_each_member's_sign": {"agree": 3, "disagree": 0}, "on_each_pair's_order": {"agree": 2, "disagree": 0, "too_close_to_tell": 1}, "mean_difference": 0.0167, "mean_absolute_difference_as_percent_of_the_mean_size": 0.4, "mean_absolute_difference_in_changes_between_members_as_percent_of_their_mean_size": 3.7}, "PBEsol against r²SCAN+rVV10": {"on_each_member's_sign": {"agree": 3, "disagree": 0}, "on_each_pair's_order": {"agree": 2, "disagree": 0, "too_close_to_tell": 1}, "mean_difference": -0.487, "mean_absolute_difference_as_percent_of_the_mean_size": 12.2, "mean_absolute_difference_in_changes_between_members_as_percent_of_their_mean_size": 3.7}, "LDA against r²SCAN+rVV10": {"on_each_member's_sign": {"agree": 3, "disagree": 0}, "on_each_pair's_order": {"agree": 2, "disagree": 0, "too_close_to_tell": 1}, "mean_difference": -0.5, "mean_absolute_difference_as_percent_of_the_mean_size": 12.5, "mean_absolute_difference_in_changes_between_members_as_percent_of_their_mean_size": 7.4}, "HSE06 against r²SCAN+rVV10": {"on_each_member's_sign": {"agree": 3, "disagree": 0}, "on_each_pair's_order": {"agree": 2, "disagree": 0, "too_close_to_tell": 1}, "mean_difference": 0.98, "mean_absolute_difference_as_percent_of_the_mean_size": 24.6, "mean_absolute_difference_in_changes_between_members_as_percent_of_their_mean_size": 29.6}}}, {"quantity": "the barrier to uniform reversal by the tetragonal structure, in meV per formula unit", "methods_and_checks": ["DFT, from structures that the learned potential PET-MAD proposed. Each semilocal functional has its own relaxations, and any other method is a single point on those of r²SCAN+rVV10. A barrier is its top over the starting state, so it leaves out the larger climb from any lower structure on the way. Barriers have no measured values. The nearest checks against measurements follow, for r²SCAN+rVV10. The steepest slope of a uniform reversal's energy against its polarisation, on the route where it's least, against the coercive fields along c of (111) HfO2 films with Ce, Y or Zr: 7.7 times as large on 5 values (mark 50%). This missed our marks. Films switch by nuclei and moving walls."], "members": [{"member": "F", "r²SCAN+rVV10": 45.5, "r²SCAN": 45.5, "PBEsol": 44.9, "LDA": 40.4, "HSE06": 46.1}, {"member": "Cl", "r²SCAN+rVV10": 76.4, "r²SCAN": 73.5, "PBEsol": 73.1, "LDA": 67.8, "HSE06": 74.4}, {"member": "H", "r²SCAN+rVV10": 35.0, "r²SCAN": 35.3, "PBEsol": 34.8, "LDA": 30.5, "HSE06": 35.8}], "agreement": {"margin": 2.0, "all methods": {"on_each_member's_sign": {"agree": 3, "disagree": 0}, "on_each_pair's_order": {"agree": 3, "disagree": 0}}, "r²SCAN against r²SCAN+rVV10": {"on_each_member's_sign": {"agree": 3, "disagree": 0}, "on_each_pair's_order": {"agree": 3, "disagree": 0}, "mean_difference": -0.867, "mean_absolute_difference_as_percent_of_the_mean_size": 2.0, "mean_absolute_difference_in_changes_between_members_as_percent_of_their_mean_size": 7.7}, "PBEsol against r²SCAN+rVV10": {"on_each_member's_sign": {"agree": 3, "disagree": 0}, "on_each_pair's_order": {"agree": 3, "disagree": 0}, "mean_difference": -1.37, "mean_absolute_difference_as_percent_of_the_mean_size": 2.6, "mean_absolute_difference_in_changes_between_members_as_percent_of_their_mean_size": 7.5}, "LDA against r²SCAN+rVV10": {"on_each_member's_sign": {"agree": 3, "disagree": 0}, "on_each_pair's_order": {"agree": 3, "disagree": 0}, "mean_difference": -6.07, "mean_absolute_difference_as_percent_of_the_mean_size": 11.6, "mean_absolute_difference_in_changes_between_members_as_percent_of_their_mean_size": 9.9}, "HSE06 against r²SCAN+rVV10": {"on_each_member's_sign": {"agree": 3, "disagree": 0}, "on_each_pair's_order": {"agree": 3, "disagree": 0}, "mean_difference": -0.2, "mean_absolute_difference_as_percent_of_the_mean_size": 2.2, "mean_absolute_difference_in_changes_between_members_as_percent_of_their_mean_size": 6.8}}}, {"quantity": "the barrier to uniform reversal across the cation planes, in meV per formula unit", "methods_and_checks": ["DFT, from structures that the learned potential PET-MAD proposed. Each semilocal functional has its own relaxations, and any other method is a single point on those of r²SCAN+rVV10. A barrier is its top over the starting state, so it leaves out the larger climb from any lower structure on the way. Barriers have no measured values. The nearest checks against measurements follow, for r²SCAN+rVV10. The steepest slope of a uniform reversal's energy against its polarisation, on the route where it's least, against the coercive fields along c of (111) HfO2 films with Ce, Y or Zr: 7.7 times as large on 5 values (mark 50%). This missed our marks. Films switch by nuclei and moving walls."], "members": [{"member": "F", "r²SCAN+rVV10": 132.5, "r²SCAN": 142.5, "PBEsol": 136.3, "LDA": 137.2, "HSE06": 161.3}, {"member": "Cl", "r²SCAN+rVV10": 110.3, "r²SCAN": 119.5, "PBEsol": 113.8, "LDA": 113.6, "HSE06": 136.2}, {"member": "H", "r²SCAN+rVV10": 135.4, "r²SCAN": 146.2, "PBEsol": 138.1, "LDA": 136.8, "HSE06": 165.6}], "agreement": {"margin": 2.0, "all methods": {"on_each_member's_sign": {"agree": 3, "disagree": 0}, "on_each_pair's_order": {"agree": 2, "disagree": 0, "too_close_to_tell": 1}}, "r²SCAN against r²SCAN+rVV10": {"on_each_member's_sign": {"agree": 3, "disagree": 0}, "on_each_pair's_order": {"agree": 3, "disagree": 0}, "mean_difference": 10.0, "mean_absolute_difference_as_percent_of_the_mean_size": 7.9, "mean_absolute_difference_in_changes_between_members_as_percent_of_their_mean_size": 6.4}, "PBEsol against r²SCAN+rVV10": {"on_each_member's_sign": {"agree": 3, "disagree": 0}, "on_each_pair's_order": {"agree": 2, "disagree": 0, "too_close_to_tell": 1}, "mean_difference": 3.33, "mean_absolute_difference_as_percent_of_the_mean_size": 2.6, "mean_absolute_difference_in_changes_between_members_as_percent_of_their_mean_size": 4.4}, "LDA against r²SCAN+rVV10": {"on_each_member's_sign": {"agree": 3, "disagree": 0}, "on_each_pair's_order": {"agree": 2, "disagree": 0, "too_close_to_tell": 1}, "mean_difference": 3.13, "mean_absolute_difference_as_percent_of_the_mean_size": 2.5, "mean_absolute_difference_in_changes_between_members_as_percent_of_their_mean_size": 13.1}, "HSE06 against r²SCAN+rVV10": {"on_each_member's_sign": {"agree": 3, "disagree": 0}, "on_each_pair's_order": {"agree": 3, "disagree": 0}, "mean_difference": 28.3, "mean_absolute_difference_as_percent_of_the_mean_size": 22.4, "mean_absolute_difference_in_changes_between_members_as_percent_of_their_mean_size": 17.1}}}, {"quantity": "the barrier on the lowest free path found, in meV per formula unit", "methods_and_checks": ["DFT, from structures that the learned potential PET-MAD proposed. Each semilocal functional has its own relaxations, and any other method is a single point on those of r²SCAN+rVV10. A barrier is its top over the starting state, so it leaves out the larger climb from any lower structure on the way. On a free path the rows of atoms needn't reverse in step, so its barrier depends on the cell's size. The main method is r²SCAN+rVV10. The other methods have only the saddle that is highest in the main one. Barriers have no measured values. The nearest checks against measurements follow, for r²SCAN+rVV10. The steepest slope of a uniform reversal's energy against its polarisation, on the route where it's least, against the coercive fields along c of (111) HfO2 films with Ce, Y or Zr: 7.7 times as large on 5 values (mark 50%). This missed our marks. Films switch by nuclei and moving walls."], "members": [{"member": "F", "note": "Its rows are in step at its top.", "r²SCAN+rVV10": 42.9, "r²SCAN": 43.1, "PBEsol": 42.0, "LDA": 36.6, "HSE06": 43.7}, {"member": "Cl", "r²SCAN+rVV10": 44.2, "r²SCAN": 48.2, "PBEsol": 44.3, "LDA": 44.9, "HSE06": 54.2}, {"member": "H", "note": "Its rows are in step at its top.", "r²SCAN+rVV10": 34.2, "r²SCAN": 34.5, "PBEsol": 33.6, "LDA": 28.9, "HSE06": 34.9}], "agreement": {"margin": 2.0, "all methods": {"on_each_member's_sign": {"agree": 3, "disagree": 0}, "on_each_pair's_order": {"agree": 2, "disagree": 0, "too_close_to_tell": 1}}, "r²SCAN against r²SCAN+rVV10": {"on_each_member's_sign": {"agree": 3, "disagree": 0}, "on_each_pair's_order": {"agree": 2, "disagree": 0, "too_close_to_tell": 1}, "mean_difference": 1.5, "mean_absolute_difference_as_percent_of_the_mean_size": 3.7, "mean_absolute_difference_in_changes_between_members_as_percent_of_their_mean_size": 38.0}, "PBEsol against r²SCAN+rVV10": {"on_each_member's_sign": {"agree": 3, "disagree": 0}, "on_each_pair's_order": {"agree": 2, "disagree": 0, "too_close_to_tell": 1}, "mean_difference": -0.467, "mean_absolute_difference_as_percent_of_the_mean_size": 1.3, "mean_absolute_difference_in_changes_between_members_as_percent_of_their_mean_size": 10.0}, "LDA against r²SCAN+rVV10": {"on_each_member's_sign": {"agree": 3, "disagree": 0}, "on_each_pair's_order": {"agree": 2, "disagree": 0, "too_close_to_tell": 1}, "mean_difference": -3.63, "mean_absolute_difference_as_percent_of_the_mean_size": 10.1, "mean_absolute_difference_in_changes_between_members_as_percent_of_their_mean_size": 70.0}, "HSE06 against r²SCAN+rVV10": {"on_each_member's_sign": {"agree": 3, "disagree": 0}, "on_each_pair's_order": {"agree": 2, "disagree": 0, "too_close_to_tell": 1}, "mean_difference": 3.83, "mean_absolute_difference_as_percent_of_the_mean_size": 9.5, "mean_absolute_difference_in_changes_between_members_as_percent_of_their_mean_size": 93.0}}}, {"quantity": "the polarisation that reverses by the tetragonal structure, in μC/cm²", "methods_and_checks": ["DFT, from structures that the learned potential PET-MAD proposed. Each semilocal functional has its own relaxations, and any other method is a single point on those of r²SCAN+rVV10. The nearest checks against measurements follow, for r²SCAN+rVV10. The polarisation by the tetragonal route, against spontaneous ones inferred from Y-doped HfO2 films: 12% off on 3 values (mark 20%). This met our marks. That polarisation, against √3 times the remanent one of (111) HfO2 films with Ce, Y or Zr: 2.1 times as large on 5 values (mark 20%); the changes are 46% off; 2 of 2 go the right way. This missed our marks. A remanent value counts only the part of a film that is polar and switches."], "members": [{"member": "F", "r²SCAN+rVV10": 50.4, "r²SCAN": 48.7, "PBEsol": 51.2, "LDA": 52.9}, {"member": "Cl", "r²SCAN+rVV10": 51.4, "r²SCAN": 49.4, "PBEsol": 52.2, "LDA": 54.1}, {"member": "H", "r²SCAN+rVV10": 50.5, "r²SCAN": 48.9, "PBEsol": 51.3, "LDA": 52.9}], "agreement": {"margin": 0.3, "all methods": {"on_each_member's_sign": {"agree": 3, "disagree": 0}, "on_each_pair's_order": {"agree": 2, "disagree": 0, "too_close_to_tell": 1}}, "r²SCAN against r²SCAN+rVV10": {"on_each_member's_sign": {"agree": 3, "disagree": 0}, "on_each_pair's_order": {"agree": 2, "disagree": 0, "too_close_to_tell": 1}, "mean_difference": -1.77, "mean_absolute_difference_as_percent_of_the_mean_size": 3.5, "mean_absolute_difference_in_changes_between_members_as_percent_of_their_mean_size": 40.0}, "PBEsol against r²SCAN+rVV10": {"on_each_member's_sign": {"agree": 3, "disagree": 0}, "on_each_pair's_order": {"agree": 2, "disagree": 0, "too_close_to_tell": 1}, "mean_difference": 0.8, "mean_absolute_difference_as_percent_of_the_mean_size": 1.6, "mean_absolute_difference_in_changes_between_members_as_percent_of_their_mean_size": 0.0}, "LDA against r²SCAN+rVV10": {"on_each_member's_sign": {"agree": 3, "disagree": 0}, "on_each_pair's_order": {"agree": 2, "disagree": 0, "too_close_to_tell": 1}, "mean_difference": 2.53, "mean_absolute_difference_as_percent_of_the_mean_size": 5.0, "mean_absolute_difference_in_changes_between_members_as_percent_of_their_mean_size": 30.0}}}, {"quantity": "the polarisation that reverses across the cation planes, in μC/cm²", "methods_and_checks": ["DFT, from structures that the learned potential PET-MAD proposed. Each semilocal functional has its own relaxations, and any other method is a single point on those of r²SCAN+rVV10. The nearest checks against measurements follow, for r²SCAN+rVV10. The polarisation by the tetragonal route, against spontaneous ones inferred from Y-doped HfO2 films: 12% off on 3 values (mark 20%). This met our marks. That polarisation, against √3 times the remanent one of (111) HfO2 films with Ce, Y or Zr: 2.1 times as large on 5 values (mark 20%); the changes are 46% off; 2 of 2 go the right way. This missed our marks. A remanent value counts only the part of a film that is polar and switches."], "members": [{"member": "F", "r²SCAN+rVV10": 65.0, "r²SCAN": 66.0, "PBEsol": 64.7, "LDA": 64.9}, {"member": "Cl", "r²SCAN+rVV10": 62.4, "r²SCAN": 63.9, "PBEsol": 62.4, "LDA": 62.2}, {"member": "H", "r²SCAN+rVV10": 65.8, "r²SCAN": 66.9, "PBEsol": 65.6, "LDA": 65.8}], "agreement": {"margin": 0.3, "all methods": {"on_each_member's_sign": {"agree": 3, "disagree": 0}, "on_each_pair's_order": {"agree": 3, "disagree": 0}}, "r²SCAN against r²SCAN+rVV10": {"on_each_member's_sign": {"agree": 3, "disagree": 0}, "on_each_pair's_order": {"agree": 3, "disagree": 0}, "mean_difference": 1.2, "mean_absolute_difference_as_percent_of_the_mean_size": 1.9, "mean_absolute_difference_in_changes_between_members_as_percent_of_their_mean_size": 14.7}, "PBEsol against r²SCAN+rVV10": {"on_each_member's_sign": {"agree": 3, "disagree": 0}, "on_each_pair's_order": {"agree": 3, "disagree": 0}, "mean_difference": -0.167, "mean_absolute_difference_as_percent_of_the_mean_size": 0.3, "mean_absolute_difference_in_changes_between_members_as_percent_of_their_mean_size": 8.8}, "LDA against r²SCAN+rVV10": {"on_each_member's_sign": {"agree": 3, "disagree": 0}, "on_each_pair's_order": {"agree": 3, "disagree": 0}, "mean_difference": -0.1, "mean_absolute_difference_as_percent_of_the_mean_size": 0.2, "mean_absolute_difference_in_changes_between_members_as_percent_of_their_mean_size": 5.9}}}]}